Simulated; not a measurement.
{"formula": "Mg2Ni4C", "space_group": "I4_1/amd", "property": "relaxed structure and formation energy", "method": {"name": "r²SCAN", "program": "dft", "known_error": "On alloys and other crystals with few anions or none in our tests, it missed measured formation enthalpies by 0.05 eV per atom and volumes by 1.5% on average. Its competing phases and elements may have used any of our builds. Put on one zero, their energies agreed within 0.13 meV per atom in nine of ten, but about one magnetic run in fifty ended in another state."}, "notes": ["A learned potential took the relaxation's first steps, and DFT finished it. No distortion of lower symmetry was looked for, except any that an order of spins or orbitals brings, so the crystal may be unstable against one.", "The hull is built from a list of measured and predicted phases of these elements, in the same method. Most of those were relaxed by a learned potential and then loosely by DFT, which in a few left the potential's cell as it was.", "In our tests the cohesive energies of 22 transition metals missed by 0.4 eV per atom on average, and a compound carries its elements' errors in proportion.", "The states at the Fermi level are averaged over about 0.1 eV.", "A label such as Ni1 counts that element's sites, in the structure's order.", "Our list of phases has no other structure of this formula, so none was compared."], "values": {"formation_energy_eV_per_atom": -0.12, "energy_above_hull_meV_per_atom": 40, "cohesive_energy_eV_per_atom": 4.36, "band_gap_eV": 0.0, "states_at_fermi_level_per_eV_per_atom": 0.53, "unenhanced_sommerfeld_coefficient_mJ_per_K2_per_mol_of_atoms": 1.24, "density_g_per_cm3": 6.05, "volume_Å3_per_atom": 11.59, "magnetic_order": "none", "dimensions_of_bonding": 3, "is_polar": false, "nearest_neighbours_Å": {"Ni–C": 1.87, "Mg–Ni": 2.58}, "neighbours": {"Mg": "10 Ni at 2.58 to 2.73 Å and 2 Mg at 2.78 Å [cuboctahedron]", "Ni1": "2 C at 1.90 Å (177° apart), 4 Mg (2 at 2.58 and 2 at 2.65 Å) and 8 Ni (2 at 2.63, 4 at 2.69 and 2 at 2.70 Å)", "Ni2": "1 C at 1.87 Å, 6 Ni (2 at 2.63, 2 at 2.68 and 2 at 2.70 Å) and 6 Mg (4 at 2.69 and 2 at 2.73 Å)", "C": "6 Ni (2 at 1.87 and 4 at 1.90 Å) [CNi₆ octahedron]"}, "lowest_mixture_of_other_formulas": [{"formula": "Mg2Ni6C", "space_group": "Fm-3m", "share_of_atoms": 0.771, "formation_energy_eV_per_atom": -0.18, "structure_is_from": "Alexandria"}, {"formula": "Mg2Ni", "space_group": "P6_222", "share_of_atoms": 0.171, "formation_energy_eV_per_atom": -0.123, "structure_is_from": "the Materials Project"}, {"formula": "C", "share_of_atoms": 0.057}], "energy_above_that_mixture_meV_per_atom": 40}, "structure": {"origin_choice": 2, "cell": {"a": 3.8, "c": 22.467}, "sites": [["Mg", "8e", 0, 0.25, 0.2952], ["Ni", "8e", 0, 0.25, 0.1229], ["Ni", "8e", 0, 0.25, 0.7919], ["C", "4a", 0, 0.75, 0.125]], "relaxed_in": "r²SCAN", "before_relaxation": {"source": "a calculated one, made by putting other elements into a structure from the Materials Project or the Crystallography Open Database and relaxing it with the learned potential PET-OMat", "space_group": "I4_1/amd", "origin_choice": 2, "cell": {"a": 3.818, "c": 22.765}, "sites": [["Mg", "8e", 0, 0.25, 0.2953], ["Ni", "8e", 0, 0.25, 0.1231], ["Ni", "8e", 0, 0.25, 0.7919], ["C", "4a", 0, 0.75, 0.125]]}}, "notes_on_the_results": {"notes": ["The formation energy is relative to hcp Mg, ferromagnetic fcc Ni and graphite.", "No lower state came from starting with parallel or opposed spins."]}, "run_times": {"relaxation_and_ground_state": ["The learned potential PET-OMat, first guess at the structure, which DFT may not use (14 atoms): 9 s on 4 vCPUs (Intel Xeon).", "r²SCAN single point, 12 runs: from 6 s (14 atoms, 243 k-points, light settings) to 61 s (28 atoms, 100 k-points, spin-polarised, light settings) on 4 vCPUs, summing to 5.3 min.", "r²SCAN relaxation (14 atoms, 256 k-points, 6 steps): 4 s on one H100 GPU.", "r²SCAN single point with band energies (14 atoms, 288 k-points, bands at 119 k-points): 19 s on 4 vCPUs (AMD EPYC 9R45).", "Together these used 23 vCPU-minutes and 4 s of an H100."]}}